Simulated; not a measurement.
{"material": "amorphous Sb₅₃As₁₀Te₃₀S₇", "family": "selector and phase-change alloys", "design": {"base": "Sb", "second": "As", "second_percent": 10, "third": "Te", "third_percent": 30, "fourth": "S", "fourth_percent": 7}, "nominal_atomic_percent": {"As": 10.0, "S": 7.0, "Sb": 53.0, "Te": 30.0}, "method": "One cell of this glass, which learned potentials quenched from the melt and DFT then relaxed. One cell's values scatter about the glass's. The melts were cooled under a load, which was chosen to bring six trial glasses near their measured densities. So fast a quench leaves more disorder than a real glass has, and the composition may really crystallise or unmix. The cells were relaxed in r²SCAN+rVV10 at one k-point, without spin, first by VASP and then more tightly by our DFT code, which moved this cell's atoms by up to 0.25 Å. The density, the neighbours, the spectrum and HSE06's levels are our DFT code's, of the cells as it left them. The moduli, the formation energy and any dielectric constant are VASP's, of the cells as VASP had left them. A cell counts as relaxed if no force is over 0.15 eV/Å. A learned potential proposes how the ions follow a strain or a field, and directions in which it slides are pinned. That can leave one cell's modulus a fifth too high. The moduli are Voigt's averages, an upper bound. Neighbours are counted within 0.4 Å of the sum of their covalent radii but not across four-membered rings, and their means are over the atoms. The mean bond length averages each kind of bond's median. The formation energy is from the elements' crystals and molecules, whose runs had their own cutoff and k-meshes, with no correction. The electrons' responses are plain r²SCAN's. The spectrum is our DFT code's, of independent electrons on a 2×2×2 mesh, with the empty bands raised by HSE06's shift. Tauc's line is fitted where α is 100,000 to 400,000 per cm. The index is at 1550 nm, from that spectrum alone. The index leaves out the defects' absorption, below the Tauc gap or under 0.25 eV in r²SCAN. A nearly gapless cell's index can be a fifth from the others'. In plain r²SCAN this cell's gap is 0.27 eV at Γ, but 0.01 eV on the spectrum's mesh, so a gap at Γ overstates its band gap.", "check_against_measurements": {"summary": "Against measurements on chalcogenide films and glasses, this method's mean error, and its root-mean-square error in a change, were: density 3% low and 4% (32 cases, and 1 with no value); Young's modulus 14% low and 20% (32 cases); index 7% high and 11% (18 cases); dielectric constant κ 4% high and 24% (8 cases, and 2 with no value); Tauc gap 22% low and 29% (27 cases). Over amorphous materials of all sorts, they were 1% high and 2% for 50 bond lengths, and 1% high and 13% for 53 coordination numbers. Between like materials the Tauc gap did no better than predicting no change. There were too few cases to judge dielectric constant κ. No formation energy or thermal conductivity was compared. The check didn't have our DFT code's relaxation, spectra and levels, so the errors with those are untested.", "properties": {"density": {"bar": "met", "least_change_taken_as_resolved": "10%"}, "Young's modulus": {"bar": "missed, with an error in a change of 20%, against a bar of 13% and 44% for predicting no change", "least_change_taken_as_resolved": "22%"}, "refractive index": {"bar": "missed, with an error in a change of 11%, against a bar of 3.5% and 22% for predicting no change", "least_change_taken_as_resolved": "13%"}, "mean bond length": {"bar": "missed, with an error in a change of 2.7% among films, against a bar of 2% and 22% for predicting no change", "least_change_taken_as_resolved": "4%"}, "mean coordination number": {"bar": "missed, with an error in a change of 13% (15% among films), against a bar of 10% and 69% for predicting no change", "least_change_taken_as_resolved": "17%"}}, "failed": {"Tauc gap, between like materials": "an error in a change of 29%, against a bar of 9% and 24% for predicting no change"}}, "atoms_in_the_cell": {"As": 10, "S": 7, "Sb": 52, "Te": 29}, "density_g_per_cm3": 5.726, "youngs_modulus_gpa": null, "mean_coordination": 2.735, "mean_bond_length_angstrom": 2.802, "formation_energy_ev_per_atom": 0.034, "refractive_index": 5.089, "tauc_gap_ev": 0.511, "bulk_modulus_gpa": null, "shear_modulus_gpa": null, "hse06_gap_between_levels_at_gamma_ev": 0.374, "failures": ["It gave no response to a field. As VASP had left it, its gap in r²SCAN is under 0.25 eV, which is too narrow for a finite field."], "structure_from_the_learned_potential": {"cubic_cell_side_angstrom": 14.429, "positions_angstrom": {"As": [[0.435, 5.348, 0.27], [8.725, 11.028, 12.028], [1.468, 6.005, 3.735], [12.958, 10.991, 11.487], [12.965, 3.861, 14.163], [13.097, 3.775, 11.698], [4.922, 5.47, 1.461], [5.421, 7.238, 3.175], [6.513, 10.577, 8.701], [10.983, 10.367, 0.404]], "S": [[1.943, 10.354, 9.583], [6.764, 7.118, 7.576], [5.672, 9.587, 5.189], [4.843, 13.199, 6.614], [8.04, 12.013, 5.227], [7.58, 14.151, 13.865], [8.645, 9.42, 3.204]], "Sb": [[4.949, 8.804, 7.429], [10.591, 2.936, 11.207], [1.502, 12.901, 9.28], [2.744, 4.107, 2.267], [5.772, 0.554, 12.298], [6.251, 1.047, 2.368], [6.454, 9.556, 11.184], [7.538, 7.824, 14.385], [2.514, 9.666, 11.913], [1.864, 13.451, 5.525], [13.756, 11.624, 7.665], [12.562, 6.284, 5.476], [9.662, 6.126, 13.296], [3.754, 4.559, 7.012], [10.879, 9.347, 11.973], [11.536, 11.385, 2.829], [5.707, 5.381, 8.999], [13.641, 7.6, 13.91], [8.358, 10.637, 0.272], [2.204, 1.6, 6.96], [11.518, 12.942, 13.798], [5.066, 9.368, 1.56], [0.987, 8.276, 2.286], [1.036, 6.793, 11.024], [4.885, 12.687, 9.059], [8.159, 7.028, 2.681], [4.243, 2.278, 4.126], [11.566, 7.309, 1.556], [5.905, 1.006, 6.81], [13.323, 0.467, 12.38], [3.323, 13.155, 1.142], [2.166, 4.739, 12.743], [13.77, 9.334, 9.552], [8.929, 3.718, 5.358], [12.872, 8.925, 3.599], [4.837, 6.057, 13.112], [12.816, 0.756, 2.511], [0.4, 10.976, 13.386], [1.362, 13.468, 12.173], [14.422, 1.705, 0.262], [9.266, 13.671, 12.117], [8.115, 9.599, 5.591], [1.409, 2.413, 10.732], [12.602, 6.396, 11.423], [8.724, 3.397, 13.839], [10.141, 5.075, 9.286], [9.278, 11.75, 8.978], [12.71, 4.972, 2.911], [10.11, 12.635, 6.341], [10.209, 1.262, 8.722], [13.129, 3.909, 7.169], [3.173, 6.967, 5.529]], "Te": [[4.031, 1.839, 9.804], [7.96, 0.822, 4.847], [13.885, 12.591, 1.872], [10.775, 9.106, 9.087], [1.329, 10.331, 6.066], [11.66, 13.306, 9.619], [3.173, 7.929, 0.02], [10.353, 0.124, 1.335], [11.221, 2.035, 6.086], [9.848, 6.474, 5.97], [10.449, 3.358, 2.706], [0.527, 3.072, 5.156], [1.244, 4.906, 8.915], [4.243, 7.437, 10.421], [7.13, 4.054, 1.805], [1.96, 0.428, 3.026], [13.478, 13.737, 5.645], [8.327, 6.604, 10.847], [4.691, 11.493, 12.45], [2.793, 10.33, 3.046], [5.49, 12.713, 2.826], [5.895, 4.478, 5.056], [0.945, 7.684, 7.123], [14.358, 1.063, 8.641], [8.029, 3.468, 8.189], [4.098, 1.33, 0.05], [6.667, 3.238, 11.919], [11.443, 10.119, 6.136], [7.349, 14.265, 9.21]]}}, "structure_relaxed_by_dft": {"cubic_cell_side_angstrom": 14.723, "positions_angstrom": {"As": [[0.513, 5.301, 0.093], [8.878, 11.131, 12.549], [1.547, 6.07, 3.925], [13.25, 11.316, 11.717], [13.348, 3.772, 14.359], [13.172, 3.756, 11.861], [4.861, 5.643, 1.372], [5.346, 7.456, 3.023], [6.47, 10.962, 8.956], [11.235, 10.834, 0.512]], "S": [[1.838, 10.523, 9.608], [6.959, 7.376, 7.768], [5.751, 9.79, 5.334], [5.014, 13.751, 7.122], [8.308, 12.254, 5.2], [7.706, 14.501, 14.356], [8.799, 9.438, 3.342]], "Sb": [[5.124, 9.043, 7.6], [10.584, 3.066, 11.465], [1.976, 12.994, 9.652], [2.839, 4.199, 2.406], [5.882, 0.526, 12.803], [6.34, 1.068, 2.704], [6.586, 9.709, 11.327], [7.767, 7.981, 0.061], [2.521, 9.722, 11.938], [1.714, 13.692, 5.439], [13.799, 11.65, 7.61], [13.06, 6.149, 5.35], [9.697, 6.132, 13.658], [3.868, 4.709, 7.243], [11.211, 9.622, 12.335], [12.277, 11.556, 2.904], [5.934, 5.58, 9.129], [13.972, 7.575, 14.17], [8.59, 10.777, 0.505], [2.214, 1.359, 7.103], [11.695, 13.322, 14.245], [5.002, 9.561, 1.382], [1.098, 8.239, 2.288], [1.073, 6.696, 11.155], [4.932, 13.151, 9.558], [8.074, 7.101, 2.797], [4.368, 2.561, 4.337], [12.024, 7.323, 1.566], [6.173, 1.202, 7.291], [14.209, 0.374, 12.423], [3.377, 13.547, 1.359], [2.223, 4.619, 12.833], [13.858, 9.573, 9.768], [9.345, 4.02, 5.305], [13.391, 8.92, 3.667], [4.785, 6.162, 13.203], [13.497, 0.743, 2.407], [0.529, 11.118, 13.515], [1.834, 13.488, 12.516], [0.296, 1.757, 0.078], [9.338, 13.808, 12.616], [8.182, 9.86, 5.669], [0.99, 2.365, 10.86], [12.953, 6.428, 11.675], [8.523, 3.488, 14.142], [10.401, 5.269, 9.587], [9.385, 12.103, 9.31], [12.974, 4.842, 2.732], [10.152, 12.952, 6.627], [10.461, 1.38, 9.008], [13.345, 3.74, 7.185], [3.17, 7.098, 5.805]], "Te": [[3.628, 1.385, 10.38], [8.023, 0.957, 5.156], [14.396, 12.88, 1.608], [10.878, 9.415, 9.508], [0.859, 10.274, 5.901], [11.725, 13.658, 9.958], [3.171, 8.107, 14.516], [10.821, 0.428, 1.424], [11.612, 2.279, 5.5], [10.416, 6.653, 5.987], [10.327, 4.068, 2.357], [0.761, 3.19, 5.407], [1.153, 5.094, 8.869], [4.357, 7.539, 10.552], [6.973, 4.134, 1.799], [2.047, 0.614, 3.165], [13.641, 13.886, 5.486], [8.525, 6.746, 11.172], [4.718, 11.469, 12.626], [2.794, 10.414, 2.993], [5.415, 13.105, 3.192], [6.006, 4.736, 5.222], [0.851, 7.735, 7.319], [14.509, 1.092, 8.534], [8.443, 3.81, 8.16], [4.256, 1.357, 0.257], [6.482, 3.26, 12.196], [11.565, 10.518, 6.303], [7.869, 0.156, 9.501]]}}, "structure_as_vasp_had_left_it": {"cubic_cell_side_angstrom": 14.727, "positions_angstrom": {"As": [[0.557, 5.298, 0.118], [8.871, 11.16, 12.502], [1.531, 6.082, 3.896], [13.209, 11.259, 11.636], [13.388, 3.769, 14.412], [13.2, 3.766, 11.903], [4.875, 5.608, 1.367], [5.388, 7.426, 3.012], [6.388, 11.008, 8.967], [11.259, 10.761, 0.472]], "S": [[1.775, 10.461, 9.623], [7.029, 7.413, 7.784], [5.79, 9.823, 5.311], [4.954, 13.771, 7.125], [8.4, 12.251, 5.022], [7.805, 14.536, 14.305], [8.831, 9.41, 3.292]], "Sb": [[5.166, 9.048, 7.572], [10.613, 3.092, 11.459], [1.789, 12.927, 9.627], [2.851, 4.178, 2.429], [5.92, 0.52, 12.813], [6.381, 1.054, 2.716], [6.521, 9.747, 11.34], [7.755, 8.009, 0.002], [2.47, 9.709, 11.971], [1.817, 13.755, 5.605], [13.817, 11.663, 7.62], [13.006, 6.184, 5.388], [9.714, 6.153, 13.627], [3.918, 4.796, 7.157], [11.143, 9.584, 12.232], [12.227, 11.512, 2.865], [5.949, 5.619, 9.109], [13.978, 7.565, 14.219], [8.609, 10.796, 0.47], [2.222, 1.502, 7.193], [11.789, 13.241, 14.194], [5.034, 9.559, 1.388], [1.088, 8.26, 2.263], [1.068, 6.725, 11.157], [4.776, 13.19, 9.566], [8.117, 7.072, 2.728], [4.413, 2.545, 4.365], [12.021, 7.284, 1.608], [6.109, 1.216, 7.351], [14.12, 0.393, 12.466], [3.376, 13.548, 1.396], [2.248, 4.653, 12.824], [13.797, 9.485, 9.715], [9.325, 3.941, 5.341], [13.387, 8.915, 3.676], [4.826, 6.177, 13.222], [13.5, 0.731, 2.418], [0.429, 11.084, 13.514], [1.722, 13.464, 12.508], [0.322, 1.725, 0.106], [9.44, 13.819, 12.556], [8.229, 9.885, 5.612], [0.958, 2.372, 10.927], [12.951, 6.427, 11.699], [8.564, 3.495, 14.119], [10.419, 5.294, 9.571], [9.28, 12.128, 9.249], [12.978, 4.808, 2.787], [10.121, 13.015, 6.582], [10.39, 1.394, 8.972], [13.385, 3.842, 7.279], [3.186, 7.191, 5.706]], "Te": [[3.613, 1.348, 10.438], [7.99, 0.916, 5.249], [14.421, 12.863, 1.685], [10.826, 9.389, 9.414], [0.868, 10.31, 5.878], [11.706, 13.619, 9.821], [3.187, 8.102, 14.539], [10.883, 0.405, 1.306], [11.608, 2.251, 5.746], [10.336, 6.622, 5.96], [10.372, 3.866, 2.433], [0.721, 3.222, 5.415], [1.25, 5.119, 8.871], [4.372, 7.577, 10.563], [7.021, 4.128, 1.791], [2.071, 0.601, 3.252], [13.74, 13.917, 5.621], [8.526, 6.772, 11.158], [4.639, 11.527, 12.632], [2.815, 10.424, 2.997], [5.442, 13.091, 3.199], [6.084, 4.747, 5.176], [0.91, 7.767, 7.292], [14.511, 1.119, 8.591], [8.413, 3.793, 8.213], [4.313, 1.358, 0.301], [6.5, 3.262, 12.19], [11.567, 10.584, 6.279], [7.787, 0.113, 9.574]]}}, "notes_on_the_results": {"why_null": "Values of youngs_modulus_gpa, bulk_modulus_gpa and shear_modulus_gpa that aren't known to be sound are left out."}, "run_times": ["melt and quench on a learned NEP in LAMMPS, and an anneal on PET-MAD-S 1.6, 6 runs (98 to 102 atoms): 1,077 to 1,927 s each on 4 vCPUs (AMD EPYC).", "r²SCAN+rVV10 relaxation in our DFT code, 6 runs (98 to 102 atoms): 105 to 197 s each on 8 vCPUs (AMD EPYC).", "r²SCAN optical spectrum and HSE06 levels in our DFT code, 6 runs (98 to 102 atoms): 122 to 204 s each on 16 vCPUs (AMD EPYC)."]}